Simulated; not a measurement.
{"formula": "BiCdS2Br", "space_group": "C2/m", "property": "point defect", "of": {"defect": "Pb on Bi's site"}, "method": {"name": "HSE06 supercell at one k-point, with the atoms held where r²SCAN left them after a search in PBEsol, and corrected for its size", "program": "VASP 6.6.1, with our DFT code for the band gap and the permittivities, and pydefect 0.10.1 for the correction"}, "notes": ["Charges from +1 to −1 were calculated, in a supercell of 50 atoms whose images lie 9.7 Å apart. There, at one mean-value k-point, away from Γ, VASP relaxed nine defect structures with PBEsol, and then, with r²SCAN, the best at each charge that the defect held. A relaxation stops, often at its first step in the second functional, once it is predicted to gain under 4 meV more in the first or 8 meV in the second, and that gain is counted. One that runs out of steps may have up to 50 meV left. The size correction (after Kumagai and Oba) uses a static permittivity of 15 to 53 by axis.", "Spin–orbit coupling is left out, and could move a level in the 6p shell of Pb by half an eV or more, though hardly one in its 6s shell.", "Only the nearest neighbours are listed, so longer bonds may be left out.", "In such a compound of Bi, HSE06's gap may be too wide as well as too narrow, and the levels' depths err with it.", "The remaining notes are on the crystal's structure and ground state.", "Without spin–orbit coupling, the gap in r²SCAN of a compound of Pb, Bi or Po can be far wider than the real one, as it is in PbTe and Bi₂Te₃.", "With spin–orbit coupling a gap in r²SCAN is usually too narrow, so it needn't be nearer the real one than the gap without."], "caution": "Some of these results are doubtful; see the notes after them.", "values": {"host_band_gap_eV": 2.58, "stable_charges": null, "transition_levels": [{"charges": "+1/-1", "above_valence_band_eV": null, "below_conduction_band_eV": null}]}, "structure": {"cell": {"a": 13.073, "b": 4.03, "c": 9.656, "beta": 91.58}, "sites": [["Bi", "4i", 0.283, 0, 0.1941], ["Cd", "2a", 0, 0, 0], ["Cd", "2c", 0, 0, 0.5], ["S", "4i", 0.0812, 0, 0.7564], ["S", "4i", 0.3563, 0, 0.9464], ["Br", "4i", 0.3625, 0, 0.57]], "relaxed_in": "r²SCAN", "starting_structure": "a measured one from the Crystallography Open Database"}, "ground_state": {"method": "r²SCAN", "program": "our DFT code", "energy_above_hull_meV_per_atom": 0, "magnetic_order": "none"}, "notes_on_the_results": {"notes": ["VASP then ran HSE06 on two of the defect's structures and on the perfect cell, with the atoms held. Those are the states that were stable in r²SCAN or might become so, and the hybrid hasn't tested any other charge. The valence-band top is the perfect cell's highest level, moved by r²SCAN's step from its k-point to the true top, and the gap of 2.6 eV is HSE06's by our DFT code. These values leave out spin–orbit coupling, which narrows the ground state's gap by 0.43 eV.", "As the Fermi level rises through the gap, the defect's charge seems to go from +1 to −1. (+1/−1) isn't settled: at a charge of 0, the search for a trapped hole found only one that has at most a quarter of its orbital on any one atom, and whose depth this method can't give. Such a carrier can still be a small polaron that one atom shares with its neighbours. By r²SCAN or r²SCAN+rVV10, with the self-interaction taken out, most that we examined had over two thirds of their orbital on seven atoms. Whatever that state's energy, the charges +1 and −1 cross 0.36 eV above the valence-band top and 2.22 eV below the conduction-band bottom, so the acceptor level is at least that deep. The charge of +1 may not be stable at all, since the state at a charge of 0 may lie lower.", "Counting from the valence-band top, the study from r²SCAN's energies, in the same gap, has (+1/−1) unsettled at 0.40 eV.", "At a charge of −1, it has 5 S at 2.82 to 3.13 Å and 3 Br at 3.45 to 3.51 Å, where Bi had 5 S at 2.60 to 3.01 Å and 2 Br at 3.62 Å. At a charge of +1, it has 5 S at 2.52 to 2.75 Å, where Bi had 5 S at 2.60 to 3.01 Å, and lies 0.5 Å off the site."], "on_the_method": {"known_error": "Only two deep acceptors' levels were checked, which were 0.06 and 0.13 eV deeper than measured."}}, "run_times": {"this_property": ["Our DFT code, r²SCAN single point, 2 runs (10 atoms): 8 s (40 k-points) and 15 s (162 k-points) on 4 vCPUs (AMD EPYC).", "Our DFT code, HSE06 single point with band energies (10 atoms, 48 k-points, bands at 1 k-point): 42 s on 16 vCPUs (AMD EPYC).", "Our DFT code, r²SCAN single point with band energies (10 atoms, 96 k-points, bands at 4 k-points): 19 s on 4 vCPUs (Intel Xeon).", "Our DFT code, r²SCAN DFPT Γ-point phonons, permittivity and Born charges with their ground state (10 atoms, 60 k-points, further k-points of its own for the field's response): 53 s on 16 vCPUs (AMD EPYC).", "pydefect, finite-size charge corrections, 19 runs: 1 to 4 s each on 4 vCPUs, summing to 49 s.", "Its runs, timed or not, include those on the perfect crystal, and the semilocal search for the defect's structures."]}}